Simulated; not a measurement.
{"formula": "LiCa2NpO6", "space_group": "R3", "property": "orbital make-up of the electronic states", "method": {"name": "r²SCAN, with Löwdin's projections of the states", "program": "our DFT code", "known_error": "In our tests on 61 crystals, our DFT code and VASP agreed within 0.05 eV on a centre and 1 point on a share nine times in ten, but another choice of orbitals often changes a share by 10 to 60% of itself, and typically moves a centre by 0.1 eV, or by 0.3 for an early metal's d and 0.7 for a metal's p."}, "notes": ["Our DFT code projects the states on free atoms' orbitals, made orthogonal by Löwdin's method, and our own script averages over energy, so counts and shares are approximate.", "A shell's centre is the mean energy of the middle 80% of its filled states, over all its element's atoms, and its marks are the means around their 10% and 90% points. Its count includes its share of the bonds, so a formally empty shell has one too.", "What a shell has below the lowest energy that is counted, as in the 2s bands of N, O and F, is left out, so its count can be short.", "Energies are from the valence-band top, and states are counted down to −12 eV. A shell may have gaps between its marks, so its centre is a mean and needn't be a level. Weight in a distant band can pull a mark far out, and the centre too.", "In reality the 5f states of Np are much changed by spin–orbit coupling and by correlation, which are left out, so their figures are only a rough guide.", "The shares of the highest filled and the lowest empty state are means over any states that are degenerate with them. Those within 0.3 eV can differ, since a flatter band nearby can outweigh that state.", "The rest of the states lies in shells that aren't named, such as most elements' outer s, or in no orbital, as between the atoms. Most metals' empty p shells aren't projected on, so their neighbours' counts and shares take in part of that weight.", "The empty d shell of Ca is projected on for the shares, and not for the counts.", "The d shells of Ca and Np are wide enough to take in part of the neighbours' states, so their weight in the filled states can be too high.", "The remaining notes are on the crystal's structure and ground state.", "Where empty 5f levels set the gap, that in r²SCAN can be far narrower than a hybrid functional's, and we haven't tested it against measurement.", "With spin–orbit coupling a gap in r²SCAN is usually too narrow, so it needn't be nearer the real one than the gap without."], "values": {"filled_shells": {"Np 6d": {"electrons_per_atom": 1.8, "centre_eV": -3.27, "lower_mark_eV": -3.7, "upper_mark_eV": -2.5}, "Np 5f": {"electrons_per_atom": 3.5, "centre_eV": -1.94, "lower_mark_eV": -2.8, "upper_mark_eV": -0.4}, "O 2p": {"electrons_per_atom": 4.8, "centre_eV": -1.9, "lower_mark_eV": -3.4, "upper_mark_eV": -0.4}}, "shares_within_0.3_eV_of_the_valence_band_top_percent": {"O 2p": 78, "Np 5f": 12, "Ca 3d": 2, "the rest": 8}, "shares_within_0.3_eV_of_the_conduction_band_bottom_percent": {"Np 5f": 98, "O 2p": 1}, "shares_of_the_highest_filled_state_percent": {"O 2p": 76, "Np 5f": 13, "Ca 3d": 3, "the rest": 8}, "shares_of_the_lowest_empty_state_percent": {"Np 5f": 98, "O 2p": 1, "Ca 3d": 1}}, "structure": {"cell": {"a": 5.679, "c": 14.103}, "sites": [["Li", "3a", 0, 0, 0], ["Ca", "3a", 0, 0, 0.2245], ["Ca", "3a", 0, 0, 0.7351], ["Np", "3a", 0, 0, 0.5102], ["O", "9b", 0.0304, 0.6194, 0.2628], ["O", "9b", 0.0688, 0.337, 0.1029]], "relaxed_in": "r²SCAN", "starting_structure": "a calculated one from the Alexandria database"}, "ground_state": {"method": "r²SCAN", "program": "our DFT code", "energy_above_hull_meV_per_atom": 81, "magnetic_order": "none"}, "run_times": {"this_property": ["Our DFT code, r²SCAN single point with density of states, 2 runs (10 atoms, 6×6×6 k-mesh, 12×12×12 k-mesh for the density of states): 22 to 24 s each on 16 vCPUs (Intel Xeon).", "Of these, the runs added for the analysis of the shells (methods run: r²SCAN) used 6.4 vCPU-minutes.", "Of these, the runs added for the analysis of the band edges (methods run: r²SCAN) used 5.9 vCPU-minutes.", "A calculation may also rest on runs that weren't added for it."]}}